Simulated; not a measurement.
{"formula": "LaNiZr2N4", "space_group": "Cmcm", "property": "band gap", "method": {"name": "HSE06, without phonons or spin–orbit coupling", "program": "dft", "known_error": "In our tests HSE06 left no gap in two magnets that are measured to have one of about 1 eV or more."}, "notes": ["The calculation keeps the crystal's symmetry, so it could miss a gap that needs orbitals or charges to order, or atoms to pair.", "The remaining notes are on the crystal's structure and ground state.", "r²SCAN can give a metal moments that are too large, or that the real one lacks, and can choose the wrong order."], "caution": "Some of these results are doubtful; see the notes after them.", "structure": {"cell": {"a": 3.292, "b": 11.095, "c": 11.168}, "sites": [["La", "4c", 0, 0.1025, 0.25], ["Ni", "4c", 0, 0.8392, 0.25], ["Zr", "8f", 0, 0.3661, 0.0552], ["N", "4a", 0, 0, 0], ["N", "4c", 0, 0.4373, 0.25], ["N", "8f", 0, 0.2651, 0.6095]], "relaxed_in": "r²SCAN", "starting_structure": "a calculated one from the Alexandria database"}, "values": {"band_gap_eV": 0.0, "sizes_of_the_largest_moments_within_atomic_spheres_μB": {"Ni": 0.92}}, "ground_state": {"method": "r²SCAN", "program": "dft", "energy_above_hull_meV_per_atom": 0, "band_gap_eV": 0.0, "magnetic_order": "ferromagnetic", "kind_of_order_is_decided_in_this_method": false}, "notes_on_the_results": {"notes": ["The bands touch, cross or nearly do, so any gap is under 0.05 eV.", "The band edges aren't followed once the gap has closed, so how far the bands overlap or have crossed is unknown.", "It isn't counted as a half-metal in HSE06: the majority spin has a gap of 0.55 eV, but the Fermi level lies at or beyond its upper edge.", "HSE06's state is the lower of two that were found with the d or f orbitals filled differently, by 4 meV per atom.", "The remaining notes are on the crystal's structure and ground state.", "The magnetic order is undecided, since the lowest states are too close to rank with confidence."]}, "run_times": {"this_property": ["HSE06 single point with band energies, 2 runs (16 atoms, 96 k-points, bands at 8 k-points, spin-polarised): 1.7 to 2.7 min each on 16 vCPUs (AMD EPYC).", "PBEsol+U single point (16 atoms, 12 k-points, spin-polarised): 12 s on 4 vCPUs (AMD EPYC).", "PBEsol+U search for the lowest filling of the orbitals (16 atoms, 12 k-points, spin-polarised, light settings): 78 s on 4 vCPUs (AMD EPYC).", "PBEsol+U single point (16 atoms, 12 k-points, spin-polarised): 7 s on 4 vCPUs (AMD EPYC).", "Together these used 77 vCPU-minutes."]}}